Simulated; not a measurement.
{"step": "MoO(C2H5)Cl3* + H* → MoOCl3* + C2H6*", "face": "Mo(110)", "about": "Part of a network of reactions for the thermal atomic layer deposition of Mo on itself. The slab was cut from the crystal at rev-vdW-DF2's lattice (a = 3.149 Å), and is 6.7 Å thick, with its lowest 50% of atoms held. In rev-vdW-DF2's tests of this slab with Cl, CO and an adatom, a finer k-mesh than the energies' moved an energy of adsorption by up to 0.03 eV (1.5%), a wider cell (where the site was the same) by 0.02 eV (0.8%), and more held layers by 0.02 eV (0.9%), where the percentages are of those energies' mean size. ", "method": "Plane-wave PAW DFT in our DFT code. rev-vdW-DF2 made the structures and vibrations, from starts that learned potentials proposed, and r²SCAN+rVV10, optB88-vdW and RPBE are single points on those structures. optB88-vdW is close kin to rev-vdW-DF2, so their agreement shows little, and RPBE has no dispersion, so it binds large fragments too weakly. A star marks what is adsorbed. Each fragment is alone in its cell on a clean face, where a film that grows is crowded and rough. Energies are electronic, with no zero-point energy unless they say so. The slab is Mo64, with its lowest 32 atoms held, in a cell of 1.12 nm² by 25 Å, with a dipole correction. Its k-mesh is 2×2 shifted for structures and 3×3 for energies, which are extrapolated from a Gaussian smearing of 0.2 eV. Each energy had a search for lower electronic states. rev-vdW-DF2's also tested for a magnet, and the other methods have spin only where it found one. Reactants and products are each at their lowest found, and apart, from runs that aren't among those timed here. For a metal complex that any cycle doses, a whole silane, H2, O2, O3 and N2O, that is only among the forms in which it lands from the gas.", "search": "The learned potential PET-MAD began 36 scans and 80 guesses with the bonds half made, and refined the lowest.", "known_errors": ["Against 9 binding energies of H, O and small molecules on Ru, Rh and Ir, derived from measurements, the mean absolute error was 0.33 eV (29% of the mean size) in rev-vdW-DF2, 0.49 (43%) in r²SCAN+rVV10, 0.33 (29%) in optB88-vdW and 0.29 (25%) in RPBE. In rev-vdW-DF2, all of them were too strong. RPBE's error is mostly that of NH₃ and two alkanes, which it binds too weakly or not at all. In rev-vdW-DF2, 7 differences between them of over 0.2 eV (0.61 on average) were 25% off, and 100% had the right sign. So rev-vdW-DF2 missed our pass mark (0.2 eV and 25%, with differences under 50% off and 85% right in sign). Trends between faces are barely tested. No measured case had a halogen, a precursor or a large ligand, or was on Mo or a compound.", "In all 26 whole reactions that were checked against tabulated enthalpies (of metal halides, carbonyls and RuO₄), all four methods put the way from the gaseous precursor to the film too far uphill, by a mean 1.6 to 1.9 eV a molecule (47% to 57% of the mean size). Their spread doesn't show this error, and how it's shared among the steps is unknown.", "A random 162 steps were searched again on PET-MAD alone, about three times as hard and from another seed. In rev-vdW-DF2 its top was over 0.1 eV lower (about 14% of a typical barrier) in 24, and that much higher in 11. Only 10 of the lower ones were converged saddles that lead to the products, and those were at most 0.5 eV lower.", "As a test of the program alone, VASP made r²SCAN+rVV10 single points on the same structures for 1099 steps of smaller fragments without spin. Its barriers differed from our DFT code's by a mean 0.004 eV (0.6% of their mean size), and by at most 0.03."], "outcome": "Its barrier is unknown, which doesn't show that the step is slow. The search with the potential found no path from these reactants to these products.", "reaction_energy_eV": {"rev-vdW-DF2": -0.44, "r²SCAN+rVV10": -0.47, "optB88-vdW": -0.47, "RPBE": -0.57, "range": "0.13 eV, 27% of their mean size (0.03 eV without RPBE)", "signs": "agree"}, "run_times": ["a search for a fragment's poses with the learned potential PET-MAD (76 atoms): 752 s on 16 vCPUs (AMD EPYC).", "a search for a step's saddles with the learned potential PET-MAD (77 atoms): 2,751 s on 16 vCPUs (AMD EPYC)."]}